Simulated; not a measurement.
{"reaction": "As(OSiMe3)3 → As(OSiMe3)2 + OSiMe3", "what": "Loss of OSiMe3 from tris(trimethylsiloxy)arsine as a radical, in the gas", "ligands": {"OSiMe3": "trimethylsiloxo"}, "about": "Each species is calculated as one uncharged molecule in vacuum, in its lowest form found, whatever its form in a real solid, liquid or vapour. Molecules are chosen to fill series, and some have never been made.", "series": ["Loss of OSiMe3 from M(OSiMe3)3 as a radical, in the gas", "Loss of X from AsX3 as a radical, in the gas", "Loss of OSiMe3 from As(OSiMe3)Z2 as a radical, in the gas"], "method": {"program": "The DFT code, in Gaussian basis sets, with all electrons and scalar relativity (X2C).", "structures": "Shapes, conformers and spins were searched with the learned potential OrbMol-v2. The lowest few of each spin were then relaxed in PBE0-D3(BJ), which also gave the harmonic vibrations. That used x2c-TZVPPall on C and H, and the energies' basis on other atoms.", "energies": "Single points on those structures, each with a search for lower electronic states, in x2c-TZVPPall (quadruple zeta from K on) with added diffuse functions, and with no counterpoise correction. Open shells are unrestricted, and so is a singlet where that lowers it. Each species has the spin that is lowest in ωB97M-V, which is the main method. ωB97M(2) is a double hybrid.", "CCSD(T)": "On restricted Hartree–Fock orbitals, in x2c-TZVPPall, plus MP2's change on going to x2c-QZVPPall with added diffuse functions. Hf to Hg instead have cc-pwCVTZ-PP and cc-pwCVQZ-PP, with core potentials. The valence is correlated, with any shells just under it, and the rest is frozen. It isn't extrapolated to a complete basis.", "thermal_terms": "An ideal gas at 1 bar, of rigid rotors with PBE0-D3(BJ)'s unscaled harmonic vibrations. The entropy of modes under about 100 cm⁻¹ is damped by Grimme's formula. Only one conformer counts, so entropies and free energies of floppy molecules are rough. All the methods share these terms, and the spin–orbit shift.", "charges_and_bond_orders": "Intrinsic charges and spin populations come from the DFT code's own form of intrinsic atomic orbitals, and bond orders are Wiberg–Mayer indices in similar orbitals.", "spin_orbit_coupling": "Only degenerate radicals' first-order lowering is counted, from their PBE0 orbitals, or for a free atom from the DFT code's built-in PBE atom."}, "check_against_measurements": "This reaction counts as unchecked, as the check had too few cases like it. On 36 measured main-group bond enthalpies (nearly all to H, halogens or alkyls, and none of them to Ga or In), ωB97M-V is off by a mean of 10 kJ/mol (3.1%), and passes the marks that were set beforehand.", "check_of_the_search": "Of 139 random reactions that were searched again, with 2.5 times the effort and other random starts, 0 of 263 species and 2 of 32 saddles came out over 4 kJ/mol lower. The largest fall in a barrier was 41 kJ/mol (13%). The reaction enthalpies moved by a mean of 0.1 kJ/mol (0.04%). That leaves out 1 whose repeat hadn't ended.", "products_less_reactants": {"enthalpy_at_298_K_kJ_per_mol": {"ωB97M-V": 398.6, "PBE0-D3(BJ)": 385.9, "r²SCAN-D4": 379.1, "ωB97M(2)": 406.7, "CCSD(T)": 405.6}, "agreement": "The 5 values agree on its sign. They span 28 kJ/mol, or 7% of ωB97M-V's.", "its_parts_kJ_per_mol": {"ωB97M-V electronic energy": 407.6, "spin–orbit shift": -0.7, "PBE0-D3(BJ) zero-point energy": -9.8, "heating to 298 K": 1.5}, "PBE0-D3(BJ)_entropy_at_298_K_J_per_mol_K": 212, "ωB97M-V_Gibbs_energy_at_1_bar_kJ_per_mol": {"298 K": 335, "500 K": 290, "700 K": 246}, "D3(BJ)_dispersion's_part_of_PBE0's_value_kJ_per_mol": 27.3}, "the_broken_bond_in_PBE0-D3(BJ)": {"ligand": "OSiMe3", "distances_Å": {"As–O": 1.775}, "bond_order": 0.78, "relaxed_force_constant_N_per_m": 323, "ligand's_intrinsic_charge_e": -0.43, "ligand's_Bader_charge_e": -0.63, "electronic_energy_to_part_the_unrelaxed_fragments_kJ_per_mol": 399, "their_relaxation_afterwards_kJ_per_mol": {"the rest": -3, "the ligand": -2}}, "ceilings_on_the_rate": {"method": "A rough ceiling, as no path was searched: the equilibrium constant, times the rate at which the two products would rejoin if every collision of hard spheres 5 Å across did so, and at most kT/h. A barrier to rejoining, a change of spin or the need to line up makes the real rate lower, perhaps by powers of ten. It's the forward rate alone, in the high-pressure limit, so a small molecule at a reactor's pressure can be far slower, and a surface far faster. The rates aren't checked against measurements, and an error of 10 kJ/mol changes one 8-fold at 300 °C. The methods share their entropies, whose error can be tenfold too, and isn't in the spread.", "200 °C": {"log10_of_the_rate_per_s": {"ωB97M-V": -23.0, "PBE0-D3(BJ)": -21.6, "r²SCAN-D4": -20.9, "ωB97M(2)": -23.9, "CCSD(T)": -23.8}, "spread_across_methods_in_powers_of_ten": 3.0, "in_ωB97M-V": {"set_by": "the products' parting", "ΔH_kJ_per_mol": 397, "log10_of_the_prefactor_of_exp(−ΔH/RT)_per_s": 20.8}}, "300 °C": {"log10_of_the_rate_per_s": {"ωB97M-V": -15.3, "PBE0-D3(BJ)": -14.2, "r²SCAN-D4": -13.6, "ωB97M(2)": -16.1, "CCSD(T)": -16.0}, "spread_across_methods_in_powers_of_ten": 2.5, "in_ωB97M-V": {"set_by": "the products' parting", "ΔH_kJ_per_mol": 396, "log10_of_the_prefactor_of_exp(−ΔH/RT)_per_s": 20.7}}, "400 °C": {"log10_of_the_rate_per_s": {"ωB97M-V": -9.9, "PBE0-D3(BJ)": -8.9, "r²SCAN-D4": -8.4, "ωB97M(2)": -10.6, "CCSD(T)": -10.5}, "spread_across_methods_in_powers_of_ten": 2.1, "in_ωB97M-V": {"set_by": "the products' parting", "ΔH_kJ_per_mol": 394, "log10_of_the_prefactor_of_exp(−ΔH/RT)_per_s": 20.7}}}, "species": [{"species": "As(OSiMe3)3", "name": "tris(trimethylsiloxy)arsine", "formula": "C9H27AsO3Si3", "spin": "singlet", "starts_relaxed": {"by the learned potential": 48, "by DFT, until clearly higher": 2}, "in_PBE0-D3(BJ)": {"bonds_to_the_centre": [{"ligand": "OSiMe3", "count": 1, "distances_Å": {"As–O": 1.775}, "bond_order": 0.78, "relaxed_force_constant_N_per_m": 323, "ligand's_intrinsic_charge_e": -0.43}, {"ligand": "OSiMe3", "count": 1, "distances_Å": {"As–O": 1.75}, "bond_order": 0.84, "relaxed_force_constant_N_per_m": 370, "ligand's_intrinsic_charge_e": -0.42}, {"ligand": "OSiMe3", "count": 1, "distances_Å": {"As–O": 1.764}, "bond_order": 0.81, "relaxed_force_constant_N_per_m": 348, "ligand's_intrinsic_charge_e": -0.43}], "angles_degrees": {"O–As–O": [95, 98, 100]}, "centre's_charge_e": {"intrinsic": 1.28, "Bader": 1.86}, "dipole_moment_D": 1.12, "highest_filled_level_eV": -7.39, "orbital_gap_eV": 7.07, "zero_point_energy_kJ_per_mol": 910.3, "entropy_at_298_K_J_per_mol_K": 755, "strongest_harmonic_infrared_bands_[cm⁻¹,km/mol]": [[855, 160], [866, 301], [895, 1861], [997, 213], [1273, 232]], "atoms_Å": "As 0.000 0.000 0.000; C 2.130 -3.069 -1.228; Si 1.342 -1.731 -2.267; C 2.608 -0.424 -2.685; C 0.585 -2.448 -3.811; O 0.085 -1.058 -1.423; H 2.942 -3.562 -1.769; H 1.398 -3.832 -0.953; H 2.548 -2.657 -0.306; H 2.174 0.364 -3.304; H 3.005 0.048 -1.783; H 3.448 -0.860 -3.232; H 0.093 -1.669 -4.397; H 1.344 -2.919 -4.441; H -0.162 -3.205 -3.562; C 0.918 3.741 -2.394; Si -0.384 2.518 -1.861; C -1.817 3.388 -1.045; C -0.976 1.525 -3.327; O 0.375 1.538 -0.746; H 1.772 3.229 -2.843; H 1.283 4.319 -1.543; H 0.518 4.441 -3.132; H -2.302 4.079 -1.739; H -1.481 3.961 -0.178; H -2.557 2.662 -0.703; H -1.658 0.733 -3.015; H -1.501 2.173 -4.034; H -0.141 1.060 -3.854; C -3.360 -1.325 -1.912; Si -2.934 -1.034 -0.121; C -4.409 -0.366 0.803; C -2.324 -2.620 0.657; O -1.759 0.137 0.001; H -2.478 -1.656 -2.463; H -3.735 -0.413 -2.383; H -4.134 -2.091 -2.007; H -4.170 -0.201 1.855; H -5.252 -1.059 0.750; H -4.731 0.587 0.378; H -3.104 -3.385 0.635; H -2.038 -2.468 1.700; H -1.459 -3.011 0.118"}}, {"species": "As(OSiMe3)2", "name": "bis(trimethylsiloxo)arsenic", "formula": "C6H18AsO2Si2", "spin": "doublet", "⟨S²⟩_in_ωB97M-V": 0.753, "starts_relaxed": {"by the learned potential": 32, "by DFT, until clearly higher": 3}, "in_PBE0-D3(BJ)": {"bonds_to_the_centre": [{"ligand": "OSiMe3", "count": 1, "distances_Å": {"As–O": 1.758}, "bond_order": 0.92, "relaxed_force_constant_N_per_m": 371, "ligand's_intrinsic_charge_e": -0.39}, {"ligand": "OSiMe3", "count": 1, "distances_Å": {"As–O": 1.775}, "bond_order": 0.87, "relaxed_force_constant_N_per_m": 343, "ligand's_intrinsic_charge_e": -0.4}], "angles_degrees": {"O–As–O": [99]}, "centre's_charge_e": {"intrinsic": 0.79, "Bader": 1.21}, "centre's_intrinsic_spin_population": 0.86, "dipole_moment_D": 1.04, "highest_filled_level_eV": -5.3, "orbital_gap_eV": 3.37, "zero_point_energy_kJ_per_mol": 605.1, "entropy_at_298_K_J_per_mol_K": 600, "strongest_harmonic_infrared_bands_[cm⁻¹,km/mol]": [[765, 87], [864, 324], [885, 944], [966, 399], [1273, 192]], "atoms_Å": "As 0.000 0.000 0.000; C 0.646 2.935 2.098; Si -0.625 2.990 0.734; C -2.237 3.699 1.342; C 0.015 3.983 -0.711; O -0.982 1.439 0.238; H 0.291 2.342 2.944; H 0.867 3.941 2.463; H 1.576 2.492 1.736; H -2.630 3.116 2.177; H -2.987 3.698 0.548; H -2.106 4.730 1.680; H -0.670 3.926 -1.560; H 0.125 5.036 -0.438; H 0.990 3.613 -1.032; C 1.274 1.217 -3.315; Si 2.384 0.716 -1.900; C 3.016 -1.019 -2.171; C 3.795 1.914 -1.690; O 1.527 0.770 -0.475; H 0.894 2.231 -3.181; H 0.417 0.544 -3.395; H 1.815 1.182 -4.264; H 3.612 -1.083 -3.084; H 2.188 -1.727 -2.267; H 3.642 -1.343 -1.337; H 3.426 2.928 -1.518; H 4.429 1.933 -2.579; H 4.416 1.634 -0.837"}}, {"species": "OSiMe3", "name": "trimethylsiloxyl radical", "formula": "C3H9OSi", "smiles": "C[Si](C)(C)[O]", "spin": "doublet", "⟨S²⟩_in_ωB97M-V": 0.754}], "run_times": ["search over shapes, conformers and spins, with the learned potential OrbMol-v2, 3 runs (14 to 43 atoms): 21 to 849 s each on 4 vCPUs (AMD EPYC).", "PBE0-D3(BJ) relaxations and vibrations, in the DFT code, 2 runs (29 to 43 atoms): 524 to 686 s each on 16 vCPUs (AMD EPYC).", "single points in four functionals, with PBE0's charges and bond orders, in the DFT code, 2 runs (29 to 43 atoms): 146 to 267 s each on 16 vCPUs (AMD EPYC).", "PBE0-D3(BJ) relaxations and vibrations, in the DFT code (14 atoms): 65 s on 4 vCPUs (AMD EPYC).", "single points in four functionals, with PBE0's charges and bond orders, in the DFT code (14 atoms): 90 s on 4 vCPUs (AMD EPYC).", "CCSD(T) in a triple-zeta basis, and MP2 in a quadruple-zeta one, in the DFT code, 2 runs (29 to 43 atoms): 107 to 199 s each on one H200.", "CCSD(T) in a triple-zeta basis, and MP2 in a quadruple-zeta one, in the DFT code (14 atoms): 172 s on 16 vCPUs (AMD EPYC).", "PBE0-D3(BJ) single points of the two unrelaxed fragments, in the DFT code (29 atoms): 20 s on 16 vCPUs (AMD EPYC)."]}